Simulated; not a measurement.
{"formula": "SrMgB2O5", "space_group": "P2_1/c", "property": "Bader charges", "method": {"name": "r²SCAN, with Bader's analysis of the density", "program": "our DFT code", "known_error": "In our tests on over 100 crystals, our DFT code's and VASP's mean charges of an element differed by 0.01 e in the median, and by about 0.3 e at most, in perchlorates, where our DFT code's match a calculation with all the electrons."}, "notes": ["A Bader charge is not an oxidation state: in a salt it's usually smaller, and in an alloy it also counts how the atoms share the space.", "Our own script averages the atoms' charges, and gives any maximum of the density on a bond between two like atoms of a non-metal or metalloid to those atoms.", "The remaining notes are on the crystal's structure and ground state.", "The gap in r²SCAN is typically 20 to 30% too narrow, by our tests."], "values": {"mean_charges_e": {"Sr": 1.67, "Mg": 1.77, "B": 2.41, "O": -1.65}, "mean_basin_volumes_Å3": {"Sr": 16.4, "Mg": 4.8, "B": 1.6, "O": 15.4}}, "structure": {"cell": {"a": 6.466, "b": 5.333, "c": 12.036, "beta": 102.59}, "sites": [["Sr", "4e", 0.1852, 0.1097, 0.1905], ["Mg", "4e", 0.347, 0.5857, 0.3945], ["B", "4e", 0.183, 0.0904, 0.4325], ["B", "4e", 0.3558, 0.6334, 0.1172], ["O", "4e", 0.1281, 0.1817, 0.8845], ["O", "4e", 0.1514, 0.6226, 0.8699], ["O", "4e", 0.2849, 0.082, 0.5493], ["O", "4e", 0.3774, 0.6036, 0.2303], ["O", "4e", 0.3978, 0.6493, 0.5666]], "relaxed_in": "r²SCAN", "starting_structure": "a calculated one from the Materials Project"}, "ground_state": {"method": "r²SCAN", "program": "our DFT code", "energy_above_hull_meV_per_atom": 0, "magnetic_order": "none"}, "run_times": {"this_property": ["Our DFT code, r²SCAN single point with Bader charges (36 atoms, 96 k-points): 25 s on 16 vCPUs (AMD EPYC)."]}}